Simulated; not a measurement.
{"formula": "Ca2Cu4Ga3Ge", "space_group": "P-4m2", "property": "orbital make-up of the electronic states", "method": {"name": "r²SCAN, with Löwdin's projections of the states", "program": "our DFT code", "known_error": "In our tests on 61 crystals, our DFT code and VASP agreed within 0.05 eV on a centre and 1 point on a share nine times in ten, but another choice of orbitals often changes a share by 10 to 60% of itself, and typically moves a centre by 0.1 eV, or by 0.3 for an early metal's d and 0.7 for a metal's p."}, "notes": ["Our DFT code projects the states on free atoms' orbitals, made orthogonal by Löwdin's method, and our own script averages over energy, so counts and shares are approximate.", "A shell's centre is the mean energy of the middle 80% of its filled states, over all its element's atoms, and its marks are the means around their 10% and 90% points. Its count includes its share of the bonds, so a formally empty shell has one too.", "Energies are from the Fermi level, and states are counted down to −12 eV, or −17 for Ga 4s, Ga 4p, Ge 4s and Ge 4p. A shell may have gaps between its marks, so its centre is a mean and needn't be a level. Weight in a distant band can pull a mark far out, and the centre too.", "Densities of states are of both spins, and are converged to about 5%, except beside narrow peaks and in dips. Those at the Fermi level are averaged over about 0.1 eV, so beside a steep edge they take in its tail.", "The rest of the states lies in shells that aren't named, such as most elements' outer s, or in no orbital, as between the atoms. Most metals' empty p shells aren't projected on, so their neighbours' counts and shares take in part of that weight.", "The empty d shell of Ca is projected on for the shares, and not for the counts.", "The d shell of Ca is wide enough to take in part of the neighbours' states, so its weight at the Fermi level can be too high."], "structure": {"cell": {"a": 4.166, "c": 10.037}, "sites": [["Ca", "2g", 0, 0.5, 0.2492], ["Cu", "1a", 0, 0, 0], ["Cu", "1b", 0.5, 0.5, 0], ["Cu", "2g", 0, 0.5, 0.6342], ["Ga", "1c", 0.5, 0.5, 0.5], ["Ga", "2g", 0, 0.5, 0.8768], ["Ge", "1d", 0, 0, 0.5]], "relaxed_in": "r²SCAN", "starting_structure": "a calculated one from the Alexandria database"}, "values": {"filled_shells": {"Cu 3d": {"electrons_per_atom": 9.7, "centre_eV": -3.42, "lower_mark_eV": -4.2, "upper_mark_eV": -2.6}, "Ga 4s": {"electrons_per_atom": 1.4, "centre_eV": -6.4, "lower_mark_eV": -8.7, "upper_mark_eV": -1.7}, "Ga 4p": {"electrons_per_atom": 2.8, "centre_eV": -2.63, "lower_mark_eV": -6.2, "upper_mark_eV": -0.4}, "Ge 4s": {"electrons_per_atom": 1.5, "centre_eV": -8.58, "lower_mark_eV": -10.8, "upper_mark_eV": -2.7}, "Ge 4p": {"electrons_per_atom": 3.3, "centre_eV": -3.21, "lower_mark_eV": -6.8, "upper_mark_eV": -0.7}}, "states_at_the_fermi_level_per_eV_per_atom": 0.36, "mean_states_per_eV_per_atom_in_ranges_from_the_fermi_level": {"−1.5 to 0 eV": 0.42, "−0.3 to 0 eV": 0.39, "0 to 0.3 eV": 0.39, "0 to 1.5 eV": 0.35}, "shares_at_the_fermi_level_percent": {"Ga 4p": 44, "Ca 3d": 21, "Cu 3d": 12, "Ge 4p": 8, "Ga 4s": 5, "Ge 4s": 1, "the rest": 10}, "states_at_the_fermi_level_per_eV_per_atom_of_its_element": {"Ca 3d": 0.37, "Cu 3d": 0.11, "Ga 4s": 0.056, "Ga 4p": 0.52, "Ge 4s": 0.053, "Ge 4p": 0.27}}, "ground_state": {"method": "r²SCAN", "program": "our DFT code", "energy_above_hull_meV_per_atom": 52, "magnetic_order": "none"}, "notes_on_the_results": {"notes": ["Within 1.5 eV of the Fermi level the density of states, per eV and atom and averaged over about 0.1 eV, is highest (0.48) at the lower end of that range. Within 1.5 eV of the Fermi level it is lowest (0.27) at the upper end of that range."]}, "run_times": {"this_property": ["Our DFT code, r²SCAN single point with density of states, 2 runs (10 atoms, 324 k-points, 1,792-point k-mesh for the density of states): 32 to 39 s each on 16 vCPUs (AMD EPYC).", "Of these, the runs added for the analysis of the shells (methods run: r²SCAN) used 8.5 vCPU-minutes.", "Of these, the runs added for the analysis of the Fermi level (methods run: r²SCAN) used 10 vCPU-minutes.", "A calculation may also rest on runs that weren't added for it."]}}